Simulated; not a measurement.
{"formula": "Co2MnFe3(PO4)6", "space_group": "R3", "property": "refractive index and optical absorption", "method": {"name": "r²SCAN+U by independent particles, moved to HSE06's gap, without excitons, local fields, phonons or spin–orbit coupling", "program": "dft", "known_error": "We have no test on magnets, and in our tests on 54 other crystals with direct gaps over 1.2 eV, it missed the refractive index measured below the gap by 3% on average."}, "notes": ["The onsets share the error of HSE06's gap. In our tests on 44 magnetic insulators of 3d metals, HSE06 missed the measured gap, mostly an edge of absorption, by 0.7 eV on average, and was usually too wide.", "The remaining notes are on the crystal's structure and ground state.", "In our tests on oxides, the gap in r²SCAN with a U missed measured ones by 0.5 eV on average, and was about as often too wide as too narrow.", "r²SCAN+U can choose the wrong magnetic order, or give one to a crystal that really has none."], "caution": "Some of these results are doubtful; see the notes after them.", "values": {"refractive_index_at_long_wavelengths": 2.0, "electronic_permittivity": 3.99, "refractive_index_at_589_nm": 1.97, "refractive_index_at_589_nm_by_polarisation": {"across c": 2.04, "along c": 1.82}, "birefringence_at_long_wavelengths": 0.051, "birefringence_at_589_nm": 0.27, "abbe_number": null, "onset_of_direct_absorption_at_1_per_μm_eV": 1.69, "onset_above_band_gap_eV": 0.06, "onset_of_direct_absorption_at_10_per_μm_eV": 1.86, "direct_absorption_at_589_nm_per_μm": 9.2, "efficiency_of_an_ideal_solar_cell_0.5_μm_thick_by_direct_absorption_percent": 28.0}, "structure": {"cell": {"a": 8.514, "c": 20.249}, "sites": [["Co", "3a", 0, 0, -0.0013], ["Co", "3a", 0, 0, 0.4979], ["Mn", "3a", 0, 0, 0.6407], ["Fe", "3a", 0, 0, 0.1449], ["Fe", "3a", 0, 0, 0.3565], ["Fe", "3a", 0, 0, 0.8537], ["P", "9b", 0.0016, 0.2981, 0.2518], ["P", "9b", 0.0037, 0.7099, 0.7473], ["O", "9b", 0.012, 0.1778, 0.927], ["O", "9b", 0.0091, 0.2032, 0.3131], ["O", "9b", 0.0239, 0.817, 0.8092], ["O", "9b", 0.0176, 0.8299, 0.4242], ["O", "9b", 0.1322, 0.4671, 0.8556], ["O", "9b", 0.1476, 0.6727, 0.3521], ["O", "9b", 0.1723, 0.6869, 0.7357], ["O", "9b", 0.1693, 0.4934, 0.2435]], "relaxed_in": "r²SCAN+U (U = 2.3 eV on Co, 1.7 eV on Mn and 2.5 eV on Fe)", "starting_structure": "a calculated one from the Materials Project"}, "ground_state": {"method": "r²SCAN+U", "program": "dft", "energy_above_hull_meV_per_atom": 41, "magnetic_order": "ferrimagnetic", "kind_of_order_is_decided_in_this_method": false}, "notes_on_the_results": {"notes": ["Every transition is moved up by 0.99 eV, which makes the least direct gap 1.64 eV, as in HSE06. That is also its band gap.", "The transition across r²SCAN+U's least direct gap, at Γ, is forbidden or nearly so: its Kane energy 2|p|²/m is under 0.01 eV. No transition at that point up to 3.0 eV higher has a mean Kane energy of 1 eV.", "Some polarisation reaches 1 per μm at 1.67 eV, and at 1.75 eV all of them do, a spread of 0.08 eV. By axis, it is first reached at 1.69 eV across c and 1.70 eV along c.", "Up to 9 eV, the mean ε₂, smoothed by 0.1 eV, has peaks of 2.1 at 2.0 eV, 1.5 at 3.4 eV and 3.0 at 4.5 eV.", "Light of 589 nm lies above the direct gap, so the index there is the real part of a complex one, which we haven't tested and which can change fast with the wavelength. The mean index doesn't rise from 656 nm to 486, where it is 2.29 and 1.79, so it has no Abbe number.", "Sunlight (AM1.5G) offers 24.5 mA/cm² above the band gap of 1.64 eV, of which a film 500 nm thick on a mirror, with no reflection at its front, absorbs 22.7. With only the radiative loss of a perfect absorber with that gap, a film's efficiency would be 28.0%. That is as uncertain as the absorption near the edge.", "The shift exceeds the gap that it corrects, so the strength of the absorption near the edge is uncertain. Where that absorption is strong, the index is uncertain too, even at long wavelengths. In a magnet one shift for all transitions is crude, and those within an ion's own shell, which colour many such crystals, are missing.", "The order of its spins splits polarisations that the given structure makes alike, so the spread of the onsets is unsure, and the birefringence may owe something to that order.", "The remaining notes are on the crystal's structure and ground state.", "The magnetic order is undecided, since the runs disagree on how the lowest states rank.", "Against the structure on which the magnetic orders were first compared, the lowest one's relaxation strains the crystal by up to 1.0% and shifts atoms by up to 0.09 Å."]}, "run_times": {"this_property": ["HSE06 single point with band energies (36 atoms, 3×3×3 k-mesh, bands at 7 k-points, spin-polarised): 4.5 min on 32 vCPUs (AMD EPYC).", "r²SCAN+U single point with independent-particle optics (36 atoms, 144 k-points, 36-point k-mesh for the optics, 265 bands, k·p interpolation between the k-points, spin-polarised): 5.2 min on 16 vCPUs (AMD EPYC).", "r²SCAN+U single point with independent-particle optics (36 atoms, 144 k-points, 1 k-point for the optics, 75 empty bands, spin-polarised): 13 min on 16 vCPUs (AMD EPYC).", "Together these used 7.2 vCPU-hours."]}}